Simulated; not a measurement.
{"step": "CH3CH2OH* → CH2CH2OH* + H*", "covered_by": "Cl*, 8 in the cell, or 7.8 a nm²", "face": "Ir(111)", "about": "Part of a network of reactions for the thermal atomic layer deposition of Ir on itself. The slab was cut from the crystal at rev-vdW-DF2's lattice (a = 3.859 Å), and is 11.1 Å thick, with its lowest 67% of atoms held. In rev-vdW-DF2's tests of this slab with Cl, CO and an adatom, a finer k-mesh than the energies' moved an energy of adsorption by up to 0.02 eV (1.0%), a wider cell (where the site was the same) by 0.05 eV (2.3%), and more held layers by 0.06 eV (2.9%), where the percentages are of those energies' mean size.", "method": "Plane-wave PAW DFT in our DFT code. rev-vdW-DF2 made the structures and vibrations, from starts that learned potentials proposed, and r²SCAN+rVV10, optB88-vdW and RPBE are single points on those structures. optB88-vdW is close kin to rev-vdW-DF2, so their agreement shows little. RPBE has no dispersion, so it binds large fragments too weakly, to the slab and to each other. A star marks what is adsorbed. Energies are electronic, with no zero-point energy unless they say so. PET-MAD ran with D3 dispersion. The slab is Ir96, with its lowest 64 atoms held, in a cell of 1.03 nm² by 30 Å, with a dipole correction. Its k-mesh is 2×2 shifted for structures and 3×3 shifted for energies, which are extrapolated from a Gaussian smearing of 0.2 eV. Each energy had a search for lower electronic states. rev-vdW-DF2's also tested for a magnet, and the other methods have spin only where it found one. In a bond or a structure the slab's atoms are marked (s) and the layer's (l), and z is from the slab's highest atom under the layer alone. Atoms count as bonded within 1.22 times the sum of their covalent radii plus 0.1 Å, and hollows of different stacking aren't told apart. Wavenumbers are with the slab held still, so by the reduced mass the stretch of a bond to one of its atoms is too low, by up to about half where that atom is much the lighter. The layer is held still too, so the stretch of a heavy atom's bond to one of its light atoms can be several times too low. The layer's copies are spectators, and whatever the equation names is added to them. Every structure has that same count, which stay whole on the slab but are arranged anew, and its energy is taken against the layer alone, as its own search arranged it, which needn't be the lowest way. What is added can squeeze the spectators into the rest of a small cell, which can cost more than on a wide face at this coverage. Only a metal atom that is added, bare or in a complex, may bond to spectators, and not if one of its ligands is their like. Any other bond to one counts as another species, and so as another step. Whether such a layer would form, or last at a process's temperature, isn't tested here. Each reactant and product is at its lowest found, in a cell of its own with the whole layer.", "the_layer_alone_in_rev-vdW-DF2": {"copies_by_their_bonds": {"Cl to 1 Ir": 4, "Cl to 3 Ir": 4}}, "search": "The learned potential PET-MAD began 18 scans and 40 guesses with the bonds half made, tried tops in 112 further arrangements of the spectators, and refined the lowest. DFT tried 3 of its lowest paths, and a lower one may exist. Moves between sites, of the spectators too, are taken to be faster than the step.", "known_errors": ["Against 15 barriers of small molecules on Ru, Rh, Ir and NiAl, derived from measurements (three are those of functionals that match molecular beams, one of them RPBE), the mean absolute error was 0.41 eV (46% of the mean size) in rev-vdW-DF2, 0.50 (55%) in r²SCAN+rVV10, 0.35 (39%) in optB88-vdW and 0.16 (18%) in RPBE. On average rev-vdW-DF2 put the 7 from the gas 0.56 eV (77%) too low, the 5 splittings on the surface 0.29 eV (31%) too low and the 3 recombinations 0.28 eV (22%) too high. In rev-vdW-DF2, 29 differences between them of over 0.2 eV (0.87 on average) were 58% off, and 86% had the right sign. So rev-vdW-DF2 missed our pass mark (0.2 eV and 25%, with differences under 50% off and 85% right in sign). RPBE met it. Trends between faces are barely tested. No measured case had a halogen, a precursor or a large ligand, or was on Mo or a silicide.", "That check is of clean faces. Among spectators only two values were checked, water's binding among O on Ru and CO's barrier to burning among O on Rh (with 0.44 of a layer, against the measured 0.5), and the mean absolute error was 0.18 eV (20% of the mean size) in rev-vdW-DF2, 0.33 (37%) in r²SCAN+rVV10, 0.18 (21%) in optB88-vdW and 0.27 (30%) in RPBE. These are too few for a pass.", "A lower arrangement may exist. A fragment that is no step's reactant has seldom had such a start.", "Of 161 random states and tops on covered faces, a search twice as long from another seed found one lower by over 0.1 eV for 29 (18%), by 1.12 eV at most, and only a higher one for 25. It found one for 1 of the 2 that had none.", "In 14 random cases with no spin in the narrower cells, VASP's r²SCAN+rVV10 gave the saddles' heights over their two ends within 0.008 eV of this program's on average (1.0% of their mean size), and 0.04 eV at worst."], "outcome": "The top is a saddle that was converged on DFT's forces, with a negative curvature along its mode. DFT relaxations from its two sides gave the structures before and after it. Those could stop at 0.05 eV/Å, so either may be a shelf and no true minimum.", "top_above_the_reactants_eV": {"covered": {"rev-vdW-DF2": 1.34, "r²SCAN+rVV10": 1.36, "optB88-vdW": 1.49, "RPBE": 1.88, "range": "0.54 eV, 36% of their mean size (0.15 eV without RPBE)"}, "clean": {"rev-vdW-DF2": 0.63, "r²SCAN+rVV10": 0.55, "optB88-vdW": 0.74, "RPBE": 0.9}}, "top_above_the_free_molecule_eV": {"covered": {"rev-vdW-DF2": 0.65, "r²SCAN+rVV10": 0.44, "optB88-vdW": 0.69, "RPBE": 2.31, "range": "1.87 eV, 183% of their mean size (0.25 eV without RPBE)", "signs": "agree"}, "clean": {"rev-vdW-DF2": -0.16, "r²SCAN+rVV10": -0.45, "optB88-vdW": -0.08, "RPBE": 0.93}}, "top_above_the_products_eV": {"covered": {"rev-vdW-DF2": 0.45, "r²SCAN+rVV10": 0.36, "optB88-vdW": 0.53, "RPBE": 0.42, "range": "0.17 eV, 39% of their mean size (0.17 eV without RPBE)"}, "clean": {"rev-vdW-DF2": 0.86, "r²SCAN+rVV10": 0.91, "optB88-vdW": 0.91, "RPBE": 0.83}}, "reaction_energy_eV": {"covered": {"rev-vdW-DF2": 0.89, "r²SCAN+rVV10": 1.0, "optB88-vdW": 0.96, "RPBE": 1.45, "range": "0.56 eV, 52% of their mean size (0.11 eV without RPBE)", "signs": "agree"}, "clean": {"rev-vdW-DF2": -0.23, "r²SCAN+rVV10": -0.36, "optB88-vdW": -0.16, "RPBE": 0.07}}, "rise_of_the_top_from_the_clean_face_eV": {"rev-vdW-DF2": 0.81, "r²SCAN+rVV10": 0.89, "optB88-vdW": 0.77, "RPBE": 1.38, "range": "0.61 eV, 63% of their mean size (0.12 eV without RPBE)", "signs": "agree"}, "rates": {"about": "By transition-state theory, at kT/h over the highest in free energy of the top and the two sides, with no tunnelling, diffusion or count of equivalent paths. Where two fragments meet, a constant is per site, and is to be multiplied by both coverages. The adsorbate's atoms vibrate harmonically on a rigid slab, with imaginary modes and those under 50 cm⁻¹ raised to that, which understates the entropy of what is loosely bound. They leave out the layer's own vibrations and the entropy of its arrangements.", "°C": [200, 300, 400], "forward": {"rev-vdW-DF2_zero_point_change_to_the_top_eV": -0.1, "rev-vdW-DF2_prefactor_over_the_top_at_300_°C_per_s": "2.3e+11", "log10_rate_constant_per_s": {"rev-vdW-DF2": [-1.8, 0.5, 2.1], "r²SCAN+rVV10": [-2.0, 0.3, 2.0], "optB88-vdW": [-3.4, -0.9, 1.0], "RPBE": [-7.5, -4.2, -1.9], "range": [5.7, 4.7, 4.0], "range_without_RPBE": [1.6, 1.4, 1.1]}}, "backward": {"rev-vdW-DF2_zero_point_change_to_the_top_eV": -0.03, "rev-vdW-DF2_prefactor_over_the_top_at_300_°C_per_s": "9.1e+12", "log10_rate_constant_per_s": {"rev-vdW-DF2": [8.4, 9.3, 9.8], "r²SCAN+rVV10": [9.4, 10.1, 10.6], "optB88-vdW": [7.6, 8.6, 9.3], "RPBE": [8.7, 9.5, 10.1], "range": [1.8, 1.5, 1.3], "range_without_RPBE": [1.8, 1.5, 1.3]}}, "from_the_gas": {"about": "Of an ideal gas that is trapped at every collision, and then either leaves or takes this step, on 15 sites a nm². It assumes a free way to where the path begins, which may be a ready hole in the layer, so the real chance may be orders of magnitude lower.", "collisions_per_site_and_s_at_10_Pa": [12000.0, 11000.0, 10000.0], "log10_chance_per_collision_if_the_way_in_is_free": {"rev-vdW-DF2": [-12.4, -11.2, -10.3], "r²SCAN+rVV10": [-10.1, -9.3, -8.7], "optB88-vdW": [-12.8, -11.5, -10.6], "RPBE": [-30.0, -25.8, -22.7], "range": [19.9, 16.5, 14.0], "range_without_RPBE": [2.7, 2.2, 1.9]}}}, "in_rev-vdW-DF2": {"apart": {"CH3CH2OH*": "O to 1 Ir", "CH2CH2OH*": "C to 1 Ir; O to 1 Ir", "H*": "H to 1 Ir"}, "along_the_path": {"before": {"eV_against_the_top_on_the_structures_mesh": -0.71, "parting_C1–H2_Å": 1.1, "bonded": "O to 1 Ir"}, "top": {"eV_against_the_top_on_the_structures_mesh": 0.0, "parting_C1–H2_Å": 1.51, "bonded": "C to 1 Ir; H to 1 Ir; O to 1 Ir"}, "after": {"eV_against_the_top_on_the_structures_mesh": -0.36, "parting_C1–H2_Å": 2.25, "bonded": "C to 1 Ir; H to 3 Ir; O to 1 Ir"}}, "at_the_top": {"bonds_to_the_slab_Å": {"C1–Ir(s)": [2.26], "H2–Ir(s)": [1.63], "O8–Ir(s)": [2.14]}, "own_bonds_Å": {"C1–H3": 1.09, "C1–H4": 1.1, "C1–C5": 1.51, "C5–H6": 1.11, "C5–H7": 1.09, "C5–O8": 1.46, "O8–H9": 1.0}, "bader_charge_e": 0.23, "bader_charges_e": {"C1": -0.15, "H2": 0.09, "H3": 0.1, "H4": 0.08, "C5": 0.44, "H6": 0.05, "H7": 0.06, "O8": -1.01, "H9": 0.58}, "work_function_eV": {"the_layer_alone": 6.01, "with_it": 5.54}, "wavenumbers_cm-1": "770i 153 206 278 296 331 374 448 530 731 744 893 943 1016 1134 1205 1232 1314 1363 1376 1418 1971 2919 2925 3061 3083 3103", "to_the_nearest_spectators_Å": ["H9–Cl(l) 1.98", "H4–Cl(l) 2.37", "H3–Cl(l) 2.48"], "structure_Å": "C1 0.00 0.00 2.35; H2 -1.11 0.30 1.37; H3 -0.14 -1.05 2.60; H4 -0.75 0.58 2.92; C5 1.34 0.54 2.79; H6 1.47 0.33 3.86; H7 1.43 1.62 2.64; O8 2.49 -0.04 2.13; H9 2.47 -1.02 2.36; Ir(s) -0.13 0.01 0.09; Ir(s) 2.59 0.02 -0.01; Cl(l) 1.42 -2.70 2.36; Cl(l) -1.57 2.73 2.34; Cl(l) -2.01 -2.65 2.26"}}, "notes": ["In RPBE the reactant lies above the free molecule at this structure, so barriers and rates from that state mean little there."], "run_times": ["a search for a fragment's layers with the learned potential PET-MAD (112 atoms): 2,053 s on 16 vCPUs (AMD EPYC).", "anneals by molecular dynamics, and relaxations with a learned potential, and not DFT (104 atoms): 101 s on one shared H100.", "relaxations with a learned potential, and not DFT (104 atoms): 1 s on one shared H100.", "rev-vdW-DF2 relaxation of a slab in our DFT code, 5 runs (104 atoms): 65 to 150 s each on 16 vCPUs (AMD EPYC).", "rev-vdW-DF2 single point on a slab in our DFT code, with a search for lower electronic states, 4 runs (104 to 113 atoms): 75 to 780 s each on 16 vCPUs (AMD EPYC, Intel Xeon).", "a search for a fragment's poses with the learned potential PET-MAD (105 atoms): 680 s on 16 vCPUs (AMD EPYC).", "a search for a step's saddles with the learned potential PET-MAD, 2 runs (105 to 113 atoms): 1,143 to 3,032 s each on 16 vCPUs (AMD EPYC, Intel Xeon).", "a search for a fragment's poses among spectators with the learned potential PET-MAD (113 atoms): 666 s on 16 vCPUs (AMD EPYC).", "rev-vdW-DF2 search for a saddle and its ends in our DFT code, with the learned potential PET-MAD choosing the steps (113 atoms): 2,880 s on 16 vCPUs (Intel Xeon).", "r²SCAN+rVV10 single point on a slab in our DFT code, with a search for lower electronic states, 2 runs (104 to 113 atoms): 246 to 359 s each on 16 vCPUs (AMD EPYC).", "optB88-vdW single point on a slab in our DFT code, with a search for lower electronic states, 2 runs (104 to 113 atoms): 101 to 199 s each on 16 vCPUs (AMD EPYC, Intel Xeon).", "RPBE single point on a slab in our DFT code, with a search for lower electronic states, 2 runs (104 to 113 atoms): 64 to 190 s each on 16 vCPUs (AMD EPYC, Intel Xeon).", "rev-vdW-DF2 force constants of an adsorbate by finite differences in our DFT code, 2 runs (113 atoms): 752 to 1,629 s each on 16 vCPUs (AMD EPYC, Intel Xeon)."]}